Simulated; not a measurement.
{"formula": "Ca7Sn6", "space_group": "Pnma", "property": "relaxed structure and formation energy", "method": {"name": "r²SCAN", "program": "dft", "known_error": "On alloys and other crystals with few anions or none in our tests, it missed measured formation enthalpies by 0.05 eV per atom and volumes by 1.5% on average. Its competing phases and elements may have used any of our builds. Put on one zero, their energies agreed within 0.13 meV per atom in nine of ten, but about one magnetic run in fifty ended in another state."}, "notes": ["A learned potential took the relaxation's first steps, and DFT finished it. No distortion of lower symmetry was looked for, except any that an order of spins or orbitals brings, so the crystal may be unstable against one.", "The values with spin–orbit coupling rest on a further run, with no atom moved. All the others leave it out.", "The hull is built from a list of measured and predicted phases of these elements, in the same method. Most of those were relaxed by a learned potential and then loosely by DFT, which in a few left the potential's cell as it was.", "The states at the Fermi level are averaged over about 0.1 eV.", "A label such as Ca1 counts that element's sites, in the structure's order.", "The formation energy is relative to fcc Ca and grey Sn.", "Our list of phases has no other structure of this formula, so none was compared.", "r²SCAN puts grey tin, the reference for Sn, about 0.1 eV per atom too far below white tin, the metal (against the real difference in Mehl et al., arXiv:2010.07168). So a metal's formation energy can be about 0.1 eV too high for each Sn atom, as our fit to measured intermetallics also finds, with a wide scatter. That changes its energy above the hull only where elemental Sn is a competing phase."], "structure": {"cell": {"a": 7.893, "b": 23.805, "c": 8.486}, "sites": [["Ca", "4c", 0.166, 0.25, 0.0069], ["Ca", "8d", 0.0032, 0.6639, 0.3246], ["Ca", "8d", 0.1693, 0.5209, 0.1757], ["Ca", "8d", 0.1698, 0.6478, 0.8193], ["Sn", "4c", 0.0441, 0.25, 0.3663], ["Sn", "4c", 0.293, 0.25, 0.6131], ["Sn", "8d", -0.0007, 0.058, 0.4482], ["Sn", "8d", 0.1601, 0.0989, 0.9745]], "relaxed_in": "r²SCAN", "before_relaxation": {"source": "a calculated one from the Materials Project", "space_group": "Pnma", "cell": {"a": 7.937, "b": 23.907, "c": 8.507}, "sites": [["Ca", "4c", 0.1658, 0.25, 0.0062], ["Ca", "8d", 0.0033, 0.6636, 0.3252], ["Ca", "8d", 0.1696, 0.5215, 0.1742], ["Ca", "8d", 0.1714, 0.6475, 0.8202], ["Sn", "4c", 0.0419, 0.25, 0.3647], ["Sn", "4c", 0.2931, 0.25, 0.6133], ["Sn", "8d", 0.0003, 0.0581, 0.4445], ["Sn", "8d", 0.1586, 0.0991, 0.9752]]}}, "values": {"formation_energy_eV_per_atom": -0.742, "energy_above_hull_meV_per_atom": 11, "cohesive_energy_eV_per_atom": 3.37, "band_gap_eV": 0.0, "states_at_fermi_level_per_eV_per_atom": 0.5, "unenhanced_sommerfeld_coefficient_mJ_per_K2_per_mol_of_atoms": 1.17, "density_g_per_cm3": 4.14, "volume_Å3_per_atom": 30.66, "magnetic_order": "none", "formation_energy_with_spin_orbit_eV_per_atom": -0.745, "band_gap_with_spin_orbit_eV": 0.0, "states_at_fermi_level_with_spin_orbit_per_eV_per_atom": 0.48, "dimensions_of_bonding": 3, "is_polar": false, "nearest_neighbours_Å": {"Sn–Sn": 2.87, "Ca–Sn": 3.12}, "neighbours": {"Ca1": "6 Sn at 3.12 to 3.61 Å and 8 Ca at 3.66 to 3.89 Å", "Ca2": "6 Sn at 3.15 to 3.35 Å and 7 Ca at 3.66 to 4.14 Å", "Ca3": "7 Sn at 3.27 to 3.57 Å and 4 Ca (1 at 3.86, 1 at 4.13 and 2 at 4.14 Å)", "Ca4": "7 Sn at 3.34 to 3.55 Å and 5 Ca at 3.83 to 4.12 Å", "Sn1, Sn2 and Sn4": "1 Sn at 2.87 to 2.92 Å and 8 Ca at 3.12 to 3.61 Å", "Sn3": "2 Sn at 2.90 and 2.92 Å and 7 Ca at 3.17 to 3.57 Å"}, "lowest_mixture_of_other_formulas": [{"formula": "CaSn", "space_group": "Cmcm", "share_of_atoms": 0.769, "formation_energy_eV_per_atom": -0.75, "structure_is_from": "the Materials Project"}, {"formula": "Ca2Sn", "space_group": "Pnma", "share_of_atoms": 0.231, "formation_energy_eV_per_atom": -0.766, "structure_is_from": "the Materials Project"}], "energy_above_that_mixture_meV_per_atom": 11}, "notes_on_the_results": {"notes": ["The relaxed crystal is itself among the listed phases, one from the Materials Project, and the Materials Project or the COD lists a sample in its space group.", "No moments survive from a start with parallel spins."]}, "run_times": {"relaxation_and_ground_state": ["The learned potential PET-MAD, first guess at the structure, which DFT may not use (52 atoms): 11 s on 4 vCPUs (AMD EPYC).", "r²SCAN single point, 4 runs (52 atoms): from 17 s (24 k-points, light settings) to 66 s (24 k-points, spin-polarised, light settings) on 16 vCPUs (AMD EPYC), summing to 2.6 min.", "r²SCAN relaxation (52 atoms, 32 k-points, 5 steps): 63 s on 16 vCPUs (AMD EPYC).", "r²SCAN single point with band energies (52 atoms, 32 k-points, bands at 76 k-points): 2.0 min on 16 vCPUs (AMD EPYC).", "r²SCAN single point with density of states (52 atoms, 12 k-points, 96-point k-mesh for the density of states): 49 s on 16 vCPUs (AMD EPYC).", "r²SCAN+SOC single point with density of states (52 atoms, 12 k-points, 96-point k-mesh for the density of states): 4.2 min on 16 vCPUs (AMD EPYC).", "Together these used 2.9 vCPU-hours."]}}